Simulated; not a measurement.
{"formula": "CuAlS2", "space_group": "I-42d", "property": "point defect", "of": {"defect": "interstitial S"}, "method": {"name": "DD-RSH-CAM supercell at one k-point, with the atoms held where r²SCAN left them after a search in PBEsol, and corrected for its size", "program": "VASP 6.6.1, with our DFT code for the band gap and the permittivities, and pydefect 0.10.1 for the correction", "known_error": "This sort of defect wasn't checked systematically, but donors' levels deeper than 0.1 eV were 0.4 eV from measured ones on average, and anion vacancies' 0.2 eV."}, "notes": ["Charges from +2 to −2 were calculated, in a supercell of 48 atoms whose images lie 9.9 Å apart. There, at one mean-value k-point, away from Γ, VASP relaxed 17 defect structures with PBEsol, and then, with r²SCAN, the best at each charge that the defect held. A relaxation stops, often at its first step in the second functional, once it is predicted to gain under 4 meV more in the first or 8 meV in the second, and that gain is counted. One that runs out of steps may have up to 50 meV left. The size correction (after Kumagai and Oba) uses a static permittivity of 7.8 to 8.1 by axis.", "Each charge's spin was chosen in PBEsol, at a k-point that splits degenerate levels, so a higher one may be the true one. Only its likeliest places were calculated, so a lower one may have been missed. Only the nearest neighbours are listed, so longer bonds may be left out.", "The remaining notes are on the crystal's structure and ground state.", "r²SCAN puts Cu's and Ag's filled d levels too high, so such a compound's gap is typically 0.6 to 1.1 eV too narrow, and can close."], "caution": "Some of these results are doubtful; see the notes after them.", "structure": {"cell": {"a": 5.294, "c": 10.478}, "sites": [["Cu", "4a", 0, 0, 0], ["Al", "4b", 0, 0, 0.5], ["S", "8d", 0.2568, 0.25, 0.125]], "relaxed_in": "r²SCAN", "starting_structure": "a measured one from the Crystallography Open Database"}, "values": {"host_band_gap_eV": 3.94, "stable_charges": [1, 0, -2], "further_charges_may_be_stable": true, "transition_levels": [{"charges": "+1/0", "above_valence_band_eV": 0.95, "below_conduction_band_eV": 2.99}, {"charges": "0/-2", "above_valence_band_eV": 2.9, "below_conduction_band_eV": 1.04}]}, "ground_state": {"method": "r²SCAN", "program": "our DFT code", "energy_above_hull_meV_per_atom": 0, "magnetic_order": "none"}, "notes_on_the_results": {"notes": ["VASP then ran DD-RSH-CAM on six of the defect's structures and on the perfect cell, with the atoms held. Those are the states that were stable in r²SCAN or might become so, and the hybrid hasn't tested any other charge. The valence-band top is the perfect cell's highest level, moved by r²SCAN's step from its k-point to the true top, and the gap of 3.9 eV is DD-RSH-CAM's by our DFT code. DD-RSH-CAM's share of exact exchange falls from 100% at short range to 17% at long range, which is the inverse of the crystal's electronic permittivity, and is half way between at 0.4 Å. In our tests DD-RSH-CAM gives Cu₂O its measured gap, but makes those of CuCl, CuBr and CuI 0.5 to 0.8 eV too wide.", "As the Fermi level rises through the gap, the defect's charge goes from +1 to 0, then −2. (+1/0) lies 0.95 eV above the valence-band top and 2.99 eV below the conduction-band bottom. (0/−2) lies 2.90 eV above the valence-band top and 1.04 eV below the conduction-band bottom. It takes more than one electron at once, but there the charge −1 lies 0.09 eV higher, so near that a negative U isn't shown.", "Counting from the valence-band top, the study from r²SCAN's energies, in HSE06's gap of 3.2 eV, has (0/−1) at 1.96 eV; (−1/−2) at 2.41 eV. That puts (0/−1) 1.19 eV and (−1/−2) 0.75 eV below HSE06's conduction-band bottom.", "At a charge of −2, it has 2 Al at 2.27 Å and 2 Cu at 2.29 Å. At a charge of 0, it has 1 S at 2.08 Å and 2 Al at 2.19 to 2.38 Å, and one S atom has moved 1.0 Å away from it. At a charge of +1, with one unpaired electron and 82% of the atoms' spin on one Cu, it has 1 S at 2.05 Å and 2 Al at 2.22 to 2.35 Å, and one S atom has moved 1.0 Å away from it.", "At a charge of −1, DD-RSH-CAM leaves a force of 1.1 eV/Å, net of any in the perfect cell, on an atom of a localised state that misses being stable by 0.09 eV, so that state might gain up to some tenths of an eV by relaxing."]}, "run_times": {"this_property": ["Our DFT code, r²SCAN DFPT permittivity and Born charges with their ground state (8 atoms, 5×5×5 k-mesh, 6×6×6 k-mesh for the field's response in a reduced basis): 89 s on 16 vCPUs (AMD EPYC).", "Our DFT code, RPA@r²SCAN dielectric matrix at one q-point with its ground state (8 atoms, 9 k-points, 1,318 empty bands, 150 eV screening cutoff): 67 s on 16 vCPUs (Intel Xeon).", "Our DFT code, DD-RSH-CAM single point (8 atoms, 75 k-points): 21 s on 16 vCPUs (AMD EPYC).", "Our DFT code, DD-RSH-CAM's screened stand-in single point with band energies (8 atoms, 75 k-points, bands at 2 k-points): 32 s on 16 vCPUs (Intel Xeon).", "Our DFT code, r²SCAN single point (8 atoms, 75 k-points): 2 s on 4 vCPUs (AMD EPYC).", "Our DFT code, HSE06 single point with band energies (8 atoms, 75 k-points, bands at 2 k-points): 17 s on 16 vCPUs (AMD EPYC).", "Our DFT code, r²SCAN single point with band energies (8 atoms, 147 k-points, bands at 4 k-points): 3 s on 4 vCPUs (AMD EPYC).", "Our DFT code, r²SCAN DFPT Γ-point phonons, permittivity and Born charges with their ground state (8 atoms, 5×5×5 k-mesh, 6×6×6 k-mesh for the field's response in a reduced basis): 66 s on 16 vCPUs (AMD EPYC).", "pydefect, finite-size charge corrections, 27 runs: 2 to 3 s each on 4 vCPUs (Intel Xeon), summing to 55 s.", "Its runs, timed or not, include those on the perfect crystal, and the semilocal search for the defect's structures."]}}